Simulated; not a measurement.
{"formula": "CuMnO2", "space_group": "C2/m", "property": "the elastic constants, and the bulk, shear and Young's moduli", "method": {"name": "small strains, starting from the crystal as relaxed in vdW-DF3-opt2", "program": "VASP 6.6.1", "run_in": "vdW-DF3-opt2", "as_run": ["VASP strained the relaxed crystal, in vdW-DF3-opt2."], "by_quantity": ["bulk modulus: vdW-DF3-opt2, Hill's mean"], "in_general": "The cell is strained slightly along each independent direction, its atoms are relaxed, and the elastic constants are read from the stresses, in the ground state's own method and magnetic order. The moduli are Hill's means for a dense polycrystal at 0 K. They say how a perfect crystal gives at first, and nothing of when it yields or breaks. Our DFT code, VASP or ABINIT gives the forces and stresses, and our own scripts fit the constants to them. Outside our DFT code they also relax the atoms, and they correct VASP's stress for its cutoff."}, "notes": ["VASP strained the relaxed crystal, in vdW-DF3-opt2."], "caution": "Some of these results are doubtful; see the notes after them.", "structure": {"cell": {"a": 5.554, "b": 2.863, "c": 5.909, "beta": 103.96}, "sites": [["Cu", "2a", 0, 0, 0], ["Mn", "2d", 0, 0.5, 0.5], ["O", "4i", 0.0921, 0, 0.3201]], "relaxed_in": "vdW-DF3-opt2", "starting_structure": "a calculated one from the Materials Project"}, "values": {"bulk_modulus_in_GPa": 124, "shear_modulus_in_GPa": 41, "Young's_modulus_in_GPa": 111}, "notes_on_the_results": {"notes": ["Elastic constants in GPa (atoms relaxed under strains of about 1%, x along a and y in the plane of a and b, averaged over magnetic domains): C₁₁ = 119, C₁₂ = 63.5, C₁₃ = 89.2, C₂₂ = 243, C₂₃ = 120, C₃₃ = 376, C₄₄ = 29.2, C₅₅ = 18.5, C₆₆ = 39.8, C₁₅ = −0.4, C₂₅ = −1.3, C₃₅ = −0.3, C₄₆ = −3.6.", "A polycrystal, by Hill's mean: bulk modulus 124 GPa, shear modulus 41.3 GPa, Young's modulus 111 GPa, Poisson's ratio 0.35. The crystal is so anisotropic that the mean is only a rough guide, since Reuss's and Voigt's bounds put the shear modulus between 34.0 and 48.5 GPa."]}, "run_times": {"this_calculation": ["The learned potential PET-OMat, finite-difference Hessian to precondition DFT's relaxation, 13 runs (8 atoms): 9 to 14 s each on 4 vCPUs (Intel Xeon), summing to 2.4 min.", "VASP, vdW-DF3-opt2 relaxation in a fixed cell for the elastic constants, 13 runs (8 atoms, 637 k-points, spin-polarised): from 11 min (2 steps) to 20 min (3 steps) on 16 vCPUs, summing to 3.5 h.", "Together these used 55 vCPU-hours."]}}